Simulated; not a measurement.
{"formula": "NiPt2", "space_group": "Pnma", "property": "magnetocrystalline anisotropy and orbital moments", "method": {"name": "r²SCAN with spin–orbit coupling, in the projected form, by second variation, summed by tetrahedra, without the spins' canting", "program": "dft", "known_error": "On 20 ferromagnetic metals in our tests, given their measured structures and orders, it had the measured easy direction for 16 and the anisotropy constant within a factor of two for 10, but another order can reverse its sign. r²SCAN has no unique form for spins that can tilt. On 60 random magnets with small cells, in the DFT code but with smearing, older PAW data and coarser k-meshes, the spin–orbit part in its multicollinear form, which we trust less, differed from the projected form's by a median of 21%, and had the other sign for 6."}, "notes": ["The anisotropy field is 2K/M, the magnetic hardness is √(K/μ₀M²), and the bound on the energy product is for a coercivity as large as that field.", "With so heavy an element, second variation can be a third off a self-consistent result.", "The anisotropy is for 0 K, and includes the dipolar energy. We haven't tested the orbital moments against measurements.", "An element's sites are numbered as they come in the structure.", "The remaining notes are on the crystal's structure and ground state.", "r²SCAN can give a metal moments that are too large, or that the real one lacks, and can choose the wrong order."], "caution": "The crystal's structure or ground state is in some doubt; see the notes after the results.", "structure": {"cell": {"a": 5.41, "b": 3.86, "c": 8.048}, "sites": [["Ni", "4c", 0.1316, 0.25, 0.0867], ["Pt", "4c", 0.1084, 0.25, 0.7624], ["Pt", "4c", 0.1338, 0.25, 0.4187]], "relaxed_in": "r²SCAN", "starting_structure": "a calculated one from the Alexandria database"}, "values": {"anisotropy_constant_MJ_per_m3": 2.27, "anisotropy_energy_meV_per_magnetic_atom": 0.6, "easy_axis": "b", "hard_axis": "a", "direction_is_clear_of_the_k_point_error": true, "anisotropy_field_T": 13, "magnetic_hardness_parameter": 3.74, "bound_on_the_energy_product_kJ_per_m3": 40, "spin_magnetisation_T": 0.45, "orbital_moments_μB": {"spins along b": {"Ni": 0.016, "Pt1": 0.074, "Pt2": 0.076}, "spins along c": {"Ni": 0.024, "Pt1": 0.067, "Pt2": 0.07}}}, "ground_state": {"method": "r²SCAN", "program": "dft", "energy_above_hull_meV_per_atom": 23, "magnetic_order": "ferromagnetic"}, "notes_on_the_results": {"notes": ["Spin–orbit coupling is added to the collinear state by second variation. In r²SCAN the spin moments within atomic spheres are Ni 1.13, Pt1 0.30, Pt2 0.28 μB.", "The easiest direction is b. Spins along c cost 0.60 meV per magnetic atom more, and along a, the hardest, 0.77. The barrier between the first two is K = 2.27 MJ/m³, to within about 0.40 from the k-points and how they are summed.", "In meV per magnetic atom, the energy along c less that along b is made of +0.383 from spin–orbit coupling in second variation with smearing, +0.211 from removing the smearing and +0.001 from the dipolar fields between the atoms (without a sample's shape). Half the change in each element's spin–orbit energy is Ni −0.094, Pt +0.307. That splits what two elements cause together equally between them, and would add up to the first part if second order were exact. Here the shares add up to +0.213, which is far from it, so they are at best a rough guide to which element causes the anisotropy.", "Orbital moments are means over a site's atoms, projected on orthogonalised (Löwdin) atomic orbitals, in second variation, and positive where parallel to the atom's spin.", "The dipolar part is summed over the spin density of the run without spin–orbit coupling. It leaves out each atom's field on itself, taking an atom to be all the points that lie nearest to it.", "In its projected form, r²SCAN sees the spin density only along the direction that is being tested, so a tilt of the spins away from that direction has no exchange field. Symmetry lets the spins cant when they lie along some of these directions. The projected form leaves out the energy of that canting, which can exceed the whole anisotropy, and reverse its sign.", "The finest k-mesh has 6,912 points. The directions' energies are summed on it by tetrahedra, which have no smearing but converge more slowly with the k-mesh. The density, the spin and orbital moments and the elements' shares have a Gaussian smearing of 0.1 eV. The PAW data and the cutoff, of 627 eV, are the defaults of the DFT code.", "The remaining notes are on the crystal's structure and ground state.", "The crystal lies 23 meV per atom above another structure of this formula, one from Alexandria in space group I4/mmm."]}, "run_times": {"this_property": ["r²SCAN single point (12 atoms, 256 k-points, spin-polarised): 54 s on 8 vCPUs (Intel Xeon).", "NumPy and SciPy, dipolar sum over the spin density: 7 s on 8 vCPUs (Intel Xeon).", "r²SCAN single point with force-theorem magnetic anisotropy, continued from the converged state, 2 runs (12 atoms, 256 k-points, spin-polarised): 5.8 min (2,048-point k-mesh for the non-self-consistent bands) and 14 min (6,912-point k-mesh for the non-self-consistent bands) on 8 vCPUs (Intel Xeon).", "Together these used 2.8 vCPU-hours."]}}